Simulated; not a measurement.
{"formula": "LiAmO2", "space_group": "Pnma", "property": "plasma frequency and Fermi velocity", "method": {"name": "r²SCAN", "program": "The DFT code and BoltzTraP2 26.3.1", "known_error": "In our tests on 28 metals, its plasma frequencies missed the measured ones by 13% in the median and were mostly too high, most of all in the magnets Fe and FeSn, at 1.7 and 2.6 times the measured."}, "notes": ["BoltzTraP2 interpolated the bands from 441 irreducible k-points. The sums over the Fermi surface are at 300 K, without spin–orbit coupling. The plasma frequency is Drude's, unscreened. All electrons are taken to have one mean free path λ, which isn't calculated. Correlations that make electrons heavier are left out.", "In reality an actinide's 5f bands are much changed by spin–orbit coupling and by correlation, which are left out, so these figures are only a rough guide wherever those bands reach the Fermi level.", "These are the figures of the magnetic order that is given, and can change much with that order.", "The remaining notes are on the crystal's structure and ground state.", "Nearly all the compounds of Am from which the hull is built are copies of like elements' compounds, so a missing competing phase is likelier than usual.", "A partly filled 5f shell has several states in r²SCAN, and a calculation can end in one that is up to 0.1 eV per atom above the lowest, with another gap and another ranking of the magnetic orders. In our tests against measurement, r²SCAN bound trivalent americium too weakly, by about 0.8 eV for each Am atom, and tetravalent by 0.4. So it can make americium divalent where it really isn't.", "The ground state's moments on americium are the spins alone, without the orbital moments that spin–orbit coupling brings. In trivalent americium, the usual kind, the orbital moment cancels the spin, so americium may really have no moment.", "r²SCAN can give a metal moments that are too large, or that the real one lacks, and can choose the wrong order."], "caution": "Some of these results are doubtful; see the notes after them.", "values": {"plasma_frequency_eV": 0.82, "rms_fermi_velocity_1e5_m_per_s": 1.15, "resistivity_times_mean_free_path_1e-16_ohm_m2": 90.9, "lowest_plasma_frequency_eV": 0.48, "highest_plasma_frequency_eV": 1.03, "resistivity_times_mean_free_path_along_best_axis_1e-16_ohm_m2": 61.4, "resistivity_times_mean_free_path_along_worst_axis_1e-16_ohm_m2": 191, "spin_polarisation_of_current_percent": 100}, "structure": {"cell": {"a": 11.488, "b": 3.506, "c": 5.383}, "sites": [["Li", "4c", 0.064, 0.25, 0.0972], ["Am", "4c", 0.3599, 0.25, 0.0513], ["O", "4c", 0.03, 0.25, 0.7513], ["O", "4c", 0.1972, 0.25, 0.3049]], "relaxed_in": "r²SCAN", "starting_structure": "a guess, made by putting other elements into another crystal's structure, with its cell estimated from like compounds, by learned potentials and a fit to DFT's volumes"}, "ground_state": {"method": "r²SCAN", "program": "dft", "energy_above_hull_meV_per_atom": 43, "magnetic_order": "ferromagnetic"}, "notes_on_the_results": {"notes": ["The plasma frequency is 1.03 eV along b, 0.85 along a and 0.48 along c, with a root mean square of 0.82.", "The resistivity times λ is 61.4 × 10⁻¹⁶ Ω m² along b, 86.9 along a and 191 along c, with a harmonic mean of 90.9.", "The mean plasma frequency is 0.82 eV for the majority spin and 0.00 eV for the minority spin, which add in squares. In these sums the two spins have 0.26 and 0.00 states per eV and atom. With one relaxation time, the current's spin polarisation is 100%, in favour of the majority spin.", "In this method it has few carriers, whose number rests on a slight overlap of the bands, so these figures are only rough.", "The remaining notes are on the crystal's structure and ground state.", "Another structure of this formula, one built by analogy with a form of LiNdO₂, in space group P2_1/c, lies 17 meV per atom below the crystal.", "r²SCAN puts the filled 5f levels of americium too high and the empty ones too low, which can close a gap, and then makes its magnetic order unreliable. Such salts are usually insulators, so the real crystal may well have a gap.", "Spin–orbit coupling takes the ground state's density of states at the Fermi level from 0.27 to 0.54 per eV per atom. So large a change may come from a sharp peak, and is then unreliable."]}, "run_times": {"this_property": ["r²SCAN single point with band energies, 5 runs (16 atoms, 512 k-points, spin-polarised): from 73 s (bands at 70 k-points) to 4.1 min (bands at 441 k-points) on 16 vCPUs (Intel Xeon), summing to 12 min.", "BoltzTraP2, band interpolation and Boltzmann transport, 3 runs (16 atoms, 10 bands): from 5 s (175 irreducible k-points) to 7 s (441 irreducible k-points) on 4 vCPUs (AMD EPYC), summing to 18 s.", "Together these used 3.1 vCPU-hours."]}}